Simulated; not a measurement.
{"formula": "ScAl7N8", "space_group": "Cm", "property": "a dopant's or impurity's charge states, levels and formation energy", "of": {"defect": "Re on Sc's site"}, "series": ["Guests on Sc's site in ScAl7N8 (Cm)", "Re on Sc's site in different crystals"], "results": {"r²SCAN": {"method": {"name": "r²SCAN supercell at one k-point, searched from several starting structures in PBEsol, corrected for its size, and set against HSE06's band edges, with the energies of the states that are stable or nearly so from a larger supercell of 128 atoms", "program": "VASP 6.6.1 for the supercells and the alignment of the band edges, and our DFT code for the host's permittivities, gap in HSE06 and competing phases, with our own scripts for the search, the relaxations and the size correction", "known_error": "As it's run here, against 33 measured levels of 4d and 5d metals on a site (21 in Si or Ge), this method was 0.18 eV off on average, or 14% of the gap (35% at worst), and mostly too high, where guessing mid-gap is 26% off. Any that it didn't find in the gap (5) count as at its edge. That passed our mark. The tests of the method as it's run here weren't blind: the calculation, and our rules for which values count, were refined after results on those cases had been seen, though nothing was fitted to them. Formation energies were checked only for 8 interstitial 3d metals in Si, and were 0.43 eV (16%) from measured ones on average, and mostly too low.", "formation_energies": "They are VASP's, all lowered by 0.16 eV, which is our DFT code's difference from it on single points at a charge of +2, each with its own elements. That is because VASP's PAW files here are lighter. At a charge of +4 the shifted energy still lies about 0.23 eV above our DFT code's."}, "values": {"host_band_gap_in_HSE06_eV": 5.35, "stable_charges": [4, 3, 2, 1, 0, -1, -2], "transition_levels": [{"charges": "+4/+3", "above_valence_band_eV": 0.48, "below_conduction_band_eV": 4.87}, {"charges": "+3/+2", "above_valence_band_eV": 0.99, "below_conduction_band_eV": 4.35}, {"charges": "+2/+1", "above_valence_band_eV": 2.72, "below_conduction_band_eV": 2.62}, {"charges": "+1/0", "above_valence_band_eV": 3.51, "below_conduction_band_eV": 1.83}, {"charges": "0/-1", "above_valence_band_eV": 4.54, "below_conduction_band_eV": 0.81}, {"charges": "-1/-2", "above_valence_band_eV": 4.77, "below_conduction_band_eV": 0.58}], "formation_energy_with_fermi_level_at_valence_band_top_eV": {"+4": -4.14, "+3": -3.66, "+2": -2.67, "+1": 0.05, "0": 3.57, "-1": 8.11, "-2": 12.87, "-3": 18.54, "-4": 24.37}, "formation_energy_with_fermi_level_in_mid_gap_eV": 2.68, "growth_for_these_energies": {"favours_the_defect": "most", "chemical_potentials_from_elements_at_0_K_eV": {"Re": 0.0, "Sc": -3.33}, "in_equilibrium_with": ["the phases into which the crystal would decompose, in its place", "N₂ gas at 1000 K and 1 bar", "elemental Re", "solid ScN from the Materials Project"]}, "unpaired_electrons": {"+4": 0, "+3": 1, "+2": 2, "+1": 1, "0": 0, "-1": null, "-2": 0}, "capture_of_a_carrier": {"charge_before": 1, "captures": "hole", "zero_phonon_line_eV": 2.72, "relaxation_energy_eV": 0.68, "mean_phonon_energy_meV": 75, "huang_rhys_factor": 9.1, "classical_barrier_to_nonradiative_capture_eV": 1.53, "emission_peak_if_radiative_eV": 2.04, "emission_width_at_300_K_eV": 0.56}}, "bader_charges": {"method": "Bader's partition of r²SCAN's density in our DFT code, on VASP's structures and spins, in units of e. They are usually much smaller than formal charges.", "by_the_cell's_charge": {"+4": {"guest": 2.4, "atom_that_it_replaces": 1.87, "nearest_neighbours": [{"element": "N", "count": 4, "mean_charge": -1.75, "in_the_perfect_crystal": -2.34}]}, "+3": {"guest": 2.19, "atom_that_it_replaces": 1.87, "nearest_neighbours": [{"element": "N", "count": 4, "mean_charge": -1.88, "in_the_perfect_crystal": -2.34}]}, "+2": {"guest": 1.96, "atom_that_it_replaces": 1.87, "nearest_neighbours": [{"element": "N", "count": 4, "mean_charge": -2.0, "in_the_perfect_crystal": -2.34}]}, "+1": {"guest": 1.63, "atom_that_it_replaces": 1.87, "nearest_neighbours": [{"element": "N", "count": 4, "mean_charge": -2.11, "in_the_perfect_crystal": -2.34}]}, "0": {"guest": 1.24, "atom_that_it_replaces": 1.87, "nearest_neighbours": [{"element": "N", "count": 4, "mean_charge": -2.19, "in_the_perfect_crystal": -2.34}]}, "−1": {"guest": 0.88, "atom_that_it_replaces": 1.87, "nearest_neighbours": [{"element": "N", "count": 4, "mean_charge": -2.28, "in_the_perfect_crystal": -2.34}]}, "−2": {"guest": 0.2, "atom_that_it_replaces": 1.87, "nearest_neighbours": [{"element": "N", "count": 3, "mean_charge": -2.27, "in_the_perfect_crystal": -2.34}]}}}, "second_code": {"method": "Our DFT code repeated the stable states in r²SCAN as single points on VASP's structures and spins, with its own PAW files and its own energies of the elements. It then searched each for a lower electronic state, with the spin free and the atoms held. The structures, the band edges, any change in a larger supercell and any hydrogen-like estimate are taken from the first calculation, so those aren't checked.", "levels_above_valence_band": {"(+4/+3)": {"VASP_eV": 0.48, "dft_eV": 0.59, "difference_as_percent_of_the_gap": 2.0}, "(+3/+2)": {"VASP_eV": 0.99, "dft_eV": 1.12, "difference_as_percent_of_the_gap": 2.4}, "(+2/+1)": {"VASP_eV": 2.72, "dft_eV": 2.8, "difference_as_percent_of_the_gap": 1.5}, "(+1/0)": {"VASP_eV": 3.51, "dft_eV": 3.58, "difference_as_percent_of_the_gap": 1.2}, "(0/−1)": {"VASP_eV": 4.54, "dft_eV": 4.57, "difference_as_percent_of_the_gap": 0.6}, "(−1/−2)": {"VASP_eV": 4.77, "dft_eV": 4.78, "difference_as_percent_of_the_gap": 0.2}}, "formation_energy_from_the_elements_in_mid_gap": {"VASP_eV": 6.17, "dft_eV": 6.01, "difference_as_percent": -2.6}, "search_by_charge": {"+4": "It found no state more than 0.05 eV lower.", "+3": "It found no state more than 0.05 eV lower.", "+2": "It found no state more than 0.05 eV lower.", "+1": "It found no state more than 0.05 eV lower.", "0": "It found no state more than 0.05 eV lower.", "−1": "It found no state more than 0.05 eV lower.", "−2": "It found no state more than 0.05 eV lower."}}, "g0w0": {"method": "Our DFT code ran G₀W₀ from r²SCAN, without spin–orbit coupling, on the host's own cell, with a k-mesh of 3×3×3, and on the defect's closed shells, with the supercell's 64 sites and one k-point. A closed shell's quasiparticle gives the level with the atoms held, and our own code corrects that for the cell's size, taking its charge as a point. VASP's energy of the relaxation that follows is added where an electron leaves, and subtracted where one arrives. A level that takes several electrons at once is the mean of its steps. These levels weren't converged in the cell's size or checked against measurements, and a d or f level can depend strongly on the functional from which G₀W₀ starts.", "host's_gap_eV": 5.98, "levels": {"(+4/+3)": {"r²SCAN's_level_as_percent_of_HSE06's_gap": 9, "G₀W₀'s_level_above_its_valence_band_eV": 0.51, "as_percent_of_its_gap": 9, "steps": [{"from_charge": 4, "to_charge": 3, "G₀W₀'s_level_with_the_atoms_held_eV": 1.12, "r²SCAN's_relaxation_energy_eV": 0.63, "change_in_a_larger_supercell_eV": 0.03}]}, "(+1/0)": {"r²SCAN's_level_as_percent_of_HSE06's_gap": 66, "G₀W₀'s_level_above_its_valence_band_eV": 3.76, "as_percent_of_its_gap": 63, "steps": [{"from_charge": 0, "to_charge": 1, "G₀W₀'s_level_with_the_atoms_held_eV": 3.05, "r²SCAN's_relaxation_energy_eV": 0.71, "change_in_a_larger_supercell_eV": 0.01}]}}}}, "HSE06": {"method": {"name": "HSE06 supercell at one k-point, with the atoms relaxed from where r²SCAN left them after a search in PBEsol, and corrected for its size, with r²SCAN's changes of energy in a larger supercell of 128 atoms", "program": "Our DFT code, after the semilocal runs in VASP 6.6.1, with our own scripts for the search, the relaxations and the size correction", "known_error": "As it's run here, against 33 measured levels of 4d and 5d metals on a site (21 in Si or Ge), this method was 0.12 eV off on average, or 10% of the gap (32% at worst), and mostly too high, where guessing mid-gap is 26% off. Any that it didn't find in the gap (6) count as at its edge. That passed our mark. The tests of the method as it's run here weren't blind: the calculation, and our rules for which values count, were refined after results on those cases had been seen, though nothing was fitted to them."}, "values": {"host_band_gap_eV": 5.35, "stable_charges": [4, 3, 2, 1, 0, -1, -2], "transition_levels": [{"charges": "+4/+3", "above_valence_band_eV": 0.36, "below_conduction_band_eV": 4.99}, {"charges": "+3/+2", "above_valence_band_eV": 0.94, "below_conduction_band_eV": 4.41}, {"charges": "+2/+1", "above_valence_band_eV": 2.6, "below_conduction_band_eV": 2.75}, {"charges": "+1/0", "above_valence_band_eV": 3.45, "below_conduction_band_eV": 1.9}, {"charges": "0/-1", "above_valence_band_eV": 4.47, "below_conduction_band_eV": 0.88}, {"charges": "-1/-2", "above_valence_band_eV": 4.8, "below_conduction_band_eV": 0.55}], "capture_of_a_carrier": {"charge_before": 2, "captures": "electron", "zero_phonon_line_eV": 2.75, "relaxation_energy_eV": 0.72, "mean_phonon_energy_meV": 86, "huang_rhys_factor": 8.4, "classical_barrier_to_nonradiative_capture_eV": 1.42, "emission_peak_if_radiative_eV": 2.03, "emission_width_at_300_K_eV": 0.61}}}, "DD-RSH-CAM": {"method": {"name": "DD-RSH-CAM supercell at one k-point, with the atoms relaxed from where r²SCAN left them after a search in PBEsol, and corrected for its size, with r²SCAN's changes of energy in a larger supercell of 128 atoms", "program": "Our DFT code, after the semilocal runs in VASP 6.6.1, with our own scripts for the search, the relaxations and the size correction", "known_error": "As it's run here, against 31 measured levels of 4d and 5d metals on a site (21 in Si or Ge), this method was 0.17 eV off on average, or 13% of the gap (32% at worst), and mostly too high, where guessing mid-gap is 25% off. Any that it didn't find in the gap (6) count as at its edge. That passed our mark. It gave no value for 2 more. The tests of the method as it's run here weren't blind: the calculation, and our rules for which values count, were refined after results on those cases had been seen, though nothing was fitted to them."}, "values": {"host_band_gap_eV": 6.0, "stable_charges": [4, 3, 2, 1, 0, -1, -2], "transition_levels": [{"charges": "+4/+3", "above_valence_band_eV": 0.74, "below_conduction_band_eV": 5.26}, {"charges": "+3/+2", "above_valence_band_eV": 1.22, "below_conduction_band_eV": 4.78}, {"charges": "+2/+1", "above_valence_band_eV": 3.13, "below_conduction_band_eV": 2.88}, {"charges": "+1/0", "above_valence_band_eV": 3.99, "below_conduction_band_eV": 2.02}, {"charges": "0/-1", "above_valence_band_eV": 4.75, "below_conduction_band_eV": 1.25}, {"charges": "-1/-2", "above_valence_band_eV": 5.72, "below_conduction_band_eV": 0.28}], "capture_of_a_carrier": {"charge_before": 1, "captures": "hole", "zero_phonon_line_eV": 3.13, "relaxation_energy_eV": 0.74, "mean_phonon_energy_meV": 80, "huang_rhys_factor": 9.3, "classical_barrier_to_nonradiative_capture_eV": 1.93, "emission_peak_if_radiative_eV": 2.39, "emission_width_at_300_K_eV": 0.6}}}}, "agreement": "The functionals r²SCAN, HSE06 and DD-RSH-CAM agree that this defect can turn positive (a donor level) or negative (an acceptor level), and that it is stable at a charge of +4, +3, +2, +1, 0, −1 and −2. A level counts here however deep it is, and needn't dope the crystal. Of the levels that can be compared, (0/−1) differs most: r²SCAN, HSE06 and DD-RSH-CAM put it 85%, 84% and 79% of the way up their gaps, and differ by 6% of the gap. These results aren't independent: the hybrids start from r²SCAN's structures and spins, or from each other's, and try no other charge, and r²SCAN takes HSE06's band edges.", "formation_energy_from_the_elements_in_mid_gap": {"about": "The guest comes from its element at 0 K, and any atom that it replaces returns to its own, so no compound limits their chemical potentials. The Fermi level is in the middle of HSE06's gap, and each method has its own lowest charge there. The elements have r²SCAN's structures and magnetic orders in each method, but for weak moments and moves worth under 0.05 eV, and any change that r²SCAN found in a larger supercell is added in each. Unless it's noted otherwise, the r²SCAN and rev-vdW-DF2 values are VASP's, shifted by our DFT code's difference from it on single points in r²SCAN. The HSE06 value comes from the same code and supercells as its levels, with no dispersion forces. The rev-vdW-DF2 value comes from single points in VASP on r²SCAN's structures and spins, at each charge within 0.5 eV of the lowest in r²SCAN. HSE06's and rev-vdW-DF2's formation energies haven't been checked against measurements. The charge in mid-gap is +2 in r²SCAN, +1 in HSE06, +1 in rev-vdW-DF2. HSE06's value rests on elemental Re and Sc, and a hybrid is poorly suited to a metal with partly filled d bands.", "r²SCAN": {"program": "VASP, shifted towards our DFT code", "charge": 2, "energy_eV": 6.01}, "HSE06": {"program": "our DFT code", "charge": 1, "energy_eV": 6.09, "by_charge_with_fermi_level_at_valence_band_top_eV": {"+4": -0.48, "+3": -0.12, "+2": 0.82, "+1": 3.41, "0": 6.86, "−1": 11.33, "−2": 16.13}}, "rev-vdW-DF2": {"program": "VASP, shifted towards our DFT code", "charge": 1, "energy_eV": 6.12}, "agreement": {"on_the_sign": "they agree", "spread_eV": 0.11, "spread_as_percent_of_the_mean_size": 2}}, "explaining_quantities": {"about": "These are for the first supercell, and the charges that came out stable, except those whose energy is only an estimate. Each functional relaxes from the last one's structure, and stops once it's predicted to gain under 8 meV more (16 in r²SCAN, after its first step), so distances may be a few hundredths of an Å off its own minimum, or still the last one's. One k-point can split bonds that should be equal, by as much as 6% for a soft centre in a narrow gap, and so a splitting of that size doesn't show a real distortion. A guest's move off its site may be false too. Orbitals are Kohn–Sham ones at the supercell's one k-point, which misses the band edges, and count from that functional's own valence-band top with no correction for the cell's charge, so they aren't transition levels. The nearest atoms needn't all be bonded.", "host_band_edges_on_r²SCAN's_structure_with_the_mean_potentials_aligned": {"r²SCAN": {"valence_band_top_eV": 0.0, "conduction_band_bottom_eV": 4.67}, "HSE06": {"valence_band_top_eV": -0.62, "conduction_band_bottom_eV": 4.72}}, "host_static_permittivity_in_r²SCAN_principal_values": [8.4, 8.5, 10.1], "r²SCAN": {"moments_and_shares": "within VASP's atomic spheres", "nearest_atoms_of_the_replaced_atom_Å": {"N": [2.03, 2.03, 2.04, 2.07]}, "by_charge": {"+4": {"nearest_atoms_Å": {"N": [1.83, 1.83, 1.83, 1.83]}, "guest_off_its_site_Å": 0.02, "largest_move_of_a_host_atom_Å": 0.22, "the_cell's_moment_μB": 0, "highest_filled_orbital": {"eV": -0.19, "percent_on_the_guest": 0}, "lowest_empty_orbital": {"eV": 1.43, "percent_on_the_guest": 63}}, "+3": {"nearest_atoms_Å": {"N": [1.86, 1.86, 1.88, 1.89]}, "guest_off_its_site_Å": 0.02, "largest_move_of_a_host_atom_Å": 0.19, "the_cell's_moment_μB": 1, "moment_on_the_guest_μB": 0.73, "highest_filled_orbital": {"eV": 1.09, "percent_on_the_guest": 62}, "lowest_empty_orbital": {"eV": 1.53, "percent_on_the_guest": 64}}, "+2": {"no_atom_moved_in_this_functional": true, "nearest_atoms_Å": {"N": [1.92, 1.92, 1.92, 1.99]}, "guest_off_its_site_Å": 0.07, "largest_move_of_a_host_atom_Å": 0.16, "the_cell's_moment_μB": 2, "moment_on_the_guest_μB": 1.51, "highest_filled_orbital": {"eV": 1.18, "percent_on_the_guest": 63}, "lowest_empty_orbital": {"eV": 2.85, "percent_on_the_guest": 77}}, "+1": {"nearest_atoms_Å": {"N": [1.91, 1.96, 1.99, 2.12]}, "guest_off_its_site_Å": 0.23, "largest_move_of_a_host_atom_Å": 0.17, "the_cell's_moment_μB": 1, "moment_on_the_guest_μB": 0.8, "highest_filled_orbital": {"eV": 2.54, "percent_on_the_guest": 78}, "lowest_empty_orbital": {"eV": 3.29, "percent_on_the_guest": 79}}, "0": {"nearest_atoms_Å": {"N": [2.0, 2.0, 2.0, 2.24]}, "guest_off_its_site_Å": 0.37, "largest_move_of_a_host_atom_Å": 0.2, "the_cell's_moment_μB": 0, "highest_filled_orbital": {"eV": 2.83, "percent_on_the_guest": 79}, "lowest_empty_orbital": {"eV": 4.27, "percent_on_the_guest": 67}}, "-1": {"is_settled": false, "nearest_atoms_Å": {"N": [2.06, 2.13, 2.15, 2.15]}, "guest_off_its_site_Å": 0.27, "largest_move_of_a_host_atom_Å": 0.25, "the_cell's_moment_μB": 5, "moment_on_the_guest_μB": 3.27, "highest_filled_orbital": {"eV": 2.89, "percent_on_the_guest": 64}, "lowest_empty_orbital": {"eV": 4.23, "percent_on_the_guest": 81}}, "-2": {"nearest_atoms_Å": {"N": [1.87, 2.26, 2.27, 2.28]}, "guest_off_its_site_Å": 0.73, "largest_move_of_a_host_atom_Å": 0.53, "the_cell's_moment_μB": 0, "highest_filled_orbital": {"eV": 2.84, "percent_on_the_guest": 76}, "lowest_empty_orbital": {"eV": 4.53, "percent_on_the_guest": 64}}}}, "HSE06": {"moments_and_shares": "Hirshfeld's and Voronoi's, in our DFT code", "nearest_atoms_of_the_replaced_atom_Å": {"N": [2.02, 2.02, 2.03, 2.07]}, "by_charge": {"+4": {"nearest_atoms_Å": {"N": [1.81, 1.81, 1.81, 1.81]}, "guest_off_its_site_Å": 0.03, "largest_move_of_a_host_atom_Å": 0.23, "the_cell's_moment_μB": 0, "highest_filled_orbital": {"eV": -0.25, "percent_on_the_guest": 0}, "lowest_empty_orbital": {"eV": 2.46, "percent_on_the_guest": 46}}, "+3": {"nearest_atoms_Å": {"N": [1.84, 1.84, 1.86, 1.87]}, "guest_off_its_site_Å": 0.02, "largest_move_of_a_host_atom_Å": 0.2, "the_cell's_moment_μB": 1, "moment_on_the_guest_μB": 0.65, "highest_filled_orbital": {"eV": 1.14, "percent_on_the_guest": 43}, "lowest_empty_orbital": {"eV": 2.67, "percent_on_the_guest": 48}}, "+2": {"nearest_atoms_Å": {"N": [1.9, 1.9, 1.9, 1.96]}, "guest_off_its_site_Å": 0.06, "largest_move_of_a_host_atom_Å": 0.16, "the_cell's_moment_μB": 2, "moment_on_the_guest_μB": 1.36, "highest_filled_orbital": {"eV": 1.24, "percent_on_the_guest": 45}, "lowest_empty_orbital": {"eV": 3.95, "percent_on_the_guest": 56}}, "+1": {"nearest_atoms_Å": {"N": [1.89, 1.93, 1.97, 2.1]}, "guest_off_its_site_Å": 0.23, "largest_move_of_a_host_atom_Å": 0.19, "the_cell's_moment_μB": 1, "moment_on_the_guest_μB": 0.72, "highest_filled_orbital": {"eV": 2.54, "percent_on_the_guest": 58}, "lowest_empty_orbital": {"eV": 4.43, "percent_on_the_guest": 56}}, "0": {"nearest_atoms_Å": {"N": [1.97, 1.97, 1.98, 2.22]}, "guest_off_its_site_Å": 0.37, "largest_move_of_a_host_atom_Å": 0.21, "the_cell's_moment_μB": 0, "highest_filled_orbital": {"eV": 2.94, "percent_on_the_guest": 59}, "lowest_empty_orbital": {"eV": 5.33, "percent_on_the_guest": 38}}, "-1": {"nearest_atoms_Å": {"N": [2.07, 2.11, 2.13, 2.13]}, "guest_off_its_site_Å": 0.22, "largest_move_of_a_host_atom_Å": 0.23, "the_cell's_moment_μB": 5, "moment_on_the_guest_μB": 3.26, "highest_filled_orbital": {"eV": 3.07, "percent_on_the_guest": 46}, "lowest_empty_orbital": {"eV": 5.38, "percent_on_the_guest": 54}}, "-2": {"nearest_atoms_Å": {"N": [1.84, 2.24, 2.24, 2.26]}, "guest_off_its_site_Å": 0.72, "largest_move_of_a_host_atom_Å": 0.5, "the_cell's_moment_μB": 0, "highest_filled_orbital": {"eV": 3.02, "percent_on_the_guest": 45}, "lowest_empty_orbital": {"eV": 5.54, "percent_on_the_guest": 36}}}}, "DD-RSH-CAM": {"moments_and_shares": "Hirshfeld's and Voronoi's, in our DFT code", "nearest_atoms_of_the_replaced_atom_Å": {"N": [2.02, 2.02, 2.03, 2.07]}, "by_charge": {"+4": {"nearest_atoms_Å": {"N": [1.8, 1.8, 1.8, 1.81]}, "guest_off_its_site_Å": 0.03, "largest_move_of_a_host_atom_Å": 0.24, "the_cell's_moment_μB": 0, "highest_filled_orbital": {"eV": -0.27, "percent_on_the_guest": 0}, "lowest_empty_orbital": {"eV": 3.37, "percent_on_the_guest": 45}}, "+3": {"nearest_atoms_Å": {"N": [1.84, 1.84, 1.87, 1.87]}, "guest_off_its_site_Å": 0.02, "largest_move_of_a_host_atom_Å": 0.19, "the_cell's_moment_μB": 1, "moment_on_the_guest_μB": 0.68, "highest_filled_orbital": {"eV": 0.93, "percent_on_the_guest": 40}, "lowest_empty_orbital": {"eV": 3.46, "percent_on_the_guest": 48}}, "+2": {"nearest_atoms_Å": {"N": [1.9, 1.9, 1.9, 1.95]}, "guest_off_its_site_Å": 0.04, "largest_move_of_a_host_atom_Å": 0.16, "the_cell's_moment_μB": 2, "moment_on_the_guest_μB": 1.42, "highest_filled_orbital": {"eV": 1.04, "percent_on_the_guest": 42}, "lowest_empty_orbital": {"eV": 5.01, "percent_on_the_guest": 55}}, "+1": {"nearest_atoms_Å": {"N": [1.9, 1.94, 1.98, 2.1]}, "guest_off_its_site_Å": 0.21, "largest_move_of_a_host_atom_Å": 0.17, "the_cell's_moment_μB": 1, "moment_on_the_guest_μB": 0.75, "highest_filled_orbital": {"eV": 2.48, "percent_on_the_guest": 58}, "lowest_empty_orbital": {"eV": 5.44, "percent_on_the_guest": 56}}, "0": {"nearest_atoms_Å": {"N": [1.98, 1.98, 1.98, 2.23]}, "guest_off_its_site_Å": 0.34, "largest_move_of_a_host_atom_Å": 0.17, "the_cell's_moment_μB": 0, "highest_filled_orbital": {"eV": 2.9, "percent_on_the_guest": 60}, "lowest_empty_orbital": {"eV": 6.27, "percent_on_the_guest": 38}}, "-1": {"nearest_atoms_Å": {"N": [2.1, 2.12, 2.15, 2.14]}, "guest_off_its_site_Å": 0.2, "largest_move_of_a_host_atom_Å": 0.22, "the_cell's_moment_μB": 5, "moment_on_the_guest_μB": 3.42, "highest_filled_orbital": {"eV": 3.08, "percent_on_the_guest": 46}, "lowest_empty_orbital": {"eV": 6.51, "percent_on_the_guest": 45}}, "-2": {"nearest_atoms_Å": {"N": [1.83, 2.25, 2.25, 2.27]}, "guest_off_its_site_Å": 0.72, "largest_move_of_a_host_atom_Å": 0.49, "the_cell's_moment_μB": 0, "highest_filled_orbital": {"eV": 3.21, "percent_on_the_guest": 41}, "lowest_empty_orbital": {"eV": 6.54, "percent_on_the_guest": 35}}}}}, "structure": {"host": {"relaxed_in": "r²SCAN", "relaxed_by": "our DFT code", "cell": {"a": 10.037, "b": 6.322, "c": 7.426, "beta": 132.42}, "sites": [["Sc", "2a", 0, 0, 0], ["Al", "2a", 0.0914, 0, 0.6677], ["Al", "2a", 0.5068, 0, 0.0055], ["Al", "2a", 0.5827, 0, 0.6645], ["Al", "4b", 0.2545, 0.253, 0.5017], ["Al", "4b", 0.3413, 0.2476, 0.1728], ["N", "2a", 0.2063, 0, 1.0004], ["N", "2a", 0.2828, 0, 0.6684], ["N", "2a", 0.7005, 0, 0.0034], ["N", "2a", 0.7621, 0, 0.6476], ["N", "4b", 0.0329, 0.2643, 0.1804], ["N", "4b", 0.4455, 0.2523, 0.5034]], "starting_structure": "an ordered model of a disordered alloy, made by putting other elements into a structure from the Materials Project or the Crystallography Open Database and relaxing it with the learned potential PET-OMat"}, "defect_in_r²SCAN": {"supercell_vectors_Å": [[-5.012, 6.322, 5.48], [5.012, 6.322, -5.48], [-5.026, 6.322, -5.484]], "the_16_nearest_atoms_from_the_guest_by_charge_Å": {"+4": [["N", -0.54, 1.51, 0.88], ["N", -0.57, 0.0, -1.74], ["N", -0.54, -1.51, 0.88], ["N", 1.83, -0.01, -0.01], ["N", -3.08, 0.0, 0.01], ["Al", -2.61, 1.57, 0.93], ["Al", -2.61, -1.58, 0.93], ["Al", 2.55, 1.67, 1.0], ["Al", 2.55, -1.67, 1.0], ["Al", 0.05, 1.65, -2.76], ["Al", 0.05, -1.66, -2.76], ["Al", -2.66, 0.0, -1.83], ["Al", 0.06, 3.23, -0.05], ["Al", 0.05, 1.56, 2.83], ["Al", 0.05, -1.57, 2.83], ["Al", 0.06, -3.24, -0.05]], "+3": [["N", -0.51, 1.57, 0.86], ["N", -0.51, -1.57, 0.86], ["N", -0.59, 0.0, -1.79], ["N", 1.89, 0.0, -0.01], ["N", -3.03, 0.0, 0.0], ["Al", -2.54, -1.58, 0.92], ["Al", -2.54, 1.58, 0.92], ["Al", -2.59, 0.0, -1.85], ["Al", 2.56, 1.63, 0.97], ["Al", 2.56, -1.63, 0.97], ["Al", 0.07, 1.57, 2.78], ["Al", 0.07, -1.57, 2.78], ["Al", 0.07, -1.62, -2.76], ["Al", 0.07, 1.62, -2.76], ["Al", 2.59, 0.0, -1.91], ["Al", 0.09, -3.22, -0.06]], "+2": [["N", -0.47, 1.61, 0.94], ["N", -0.47, -1.61, 0.94], ["N", -0.52, 0.0, -1.85], ["N", 1.99, 0.0, 0.0], ["N", -2.93, 0.0, 0.01], ["Al", -2.44, 1.6, 0.94], ["Al", -2.44, -1.6, 0.94], ["Al", -2.49, 0.0, -1.85], ["Al", 0.13, 1.61, -2.74], ["Al", 0.13, -1.61, -2.74], ["Al", 0.14, 3.2, -0.01], ["Al", 0.14, -3.2, -0.01], ["Al", 0.13, 1.58, 2.79], ["Al", 0.13, -1.58, 2.79], ["Al", 2.62, 1.59, 0.96], ["Al", 2.62, -1.59, 0.96]], "+1": [["N", -0.39, 0.04, -1.87], ["N", -0.33, -1.62, 1.05], ["N", -0.32, 1.67, 1.04], ["N", 2.12, 0.03, 0.07], ["N", -2.74, 0.03, 0.07], ["Al", -2.26, -1.59, 1.02], ["Al", -2.34, 0.03, -1.8], ["Al", -2.24, 1.64, 1.01], ["Al", 0.29, -1.57, -2.69], ["Al", 0.29, 1.64, -2.69], ["Al", 0.29, -3.15, 0.07], ["Al", 0.29, 3.2, 0.07], ["Al", 0.29, -1.56, 2.84], ["Al", 0.29, 1.61, 2.83], ["Al", 2.77, 0.03, -1.75], ["Al", 2.74, -1.53, 1.0]], "0": [["N", -0.25, 0.0, -1.98], ["N", -0.18, 1.72, 1.0], ["N", -0.18, -1.72, 1.0], ["N", 2.24, 0.0, 0.01], ["N", -2.64, 0.0, 0.0], ["Al", -2.07, 1.6, 0.94], ["Al", -2.07, -1.6, 0.94], ["Al", -2.14, 0.0, -1.87], ["Al", 0.43, 1.58, -2.74], ["Al", 0.43, -1.58, -2.74], ["Al", 0.45, 3.18, 0.01], ["Al", 0.45, -3.18, 0.01], ["Al", 0.44, 1.59, 2.76], ["Al", 0.44, -1.6, 2.76], ["Al", 2.86, 1.54, 0.93], ["Al", 2.86, -1.55, 0.93]], "-1, not settled": [["N", 2.06, 0.0, 0.06], ["N", -0.98, 0.0, -1.89], ["N", -0.9, 1.66, 1.04], ["N", -0.9, -1.66, 1.04], ["Al", 2.33, 0.0, -1.8], ["Al", 2.32, -1.58, 1.01], ["Al", 2.32, 1.58, 1.01], ["Al", -0.23, -1.55, -2.62], ["Al", -0.23, 1.55, -2.62], ["Al", -0.22, -3.1, 0.06], ["Al", -0.22, 3.1, 0.06], ["Al", -0.23, 1.56, 2.77], ["Al", -0.23, -1.56, 2.77], ["Al", -2.76, -1.56, 0.98], ["Al", -2.76, 1.56, 0.98], ["Al", -2.83, 0.0, -1.76]], "-2": [["N", 1.86, 0.0, -0.06], ["N", -1.38, 1.54, 0.93], ["N", -1.38, -1.54, 0.93], ["N", -1.42, 0.0, -1.78], ["Al", 1.81, -1.63, 0.98], ["Al", 1.81, 1.64, 0.98], ["Al", 1.85, 0.0, -1.96], ["Al", -0.69, -3.03, 0.01], ["Al", -0.69, 3.03, 0.01], ["Al", -0.71, -1.51, -2.63], ["Al", -0.71, 1.51, -2.63], ["Al", -0.7, 1.53, 2.66], ["Al", -0.7, -1.53, 2.66], ["N", 1.22, 1.6, -2.78], ["N", 1.22, -1.6, -2.78], ["N", 1.22, 1.62, 2.8]]}}}, "notes": {"on all the methods": ["Charges from +4 to −4 were calculated, in a supercell of 64 atoms whose images lie 9.8 Å apart. There, at one mean-value k-point, away from Γ, VASP relaxed 125 defect structures with PBEsol, and then, with r²SCAN, the best at each charge that the defect held. A relaxation stops, often at its first step in the second functional, once it is predicted to gain under 4 meV more in the first or 8 meV in the second (16 after its first step), and that gain is counted. One that runs out of steps may have up to 50 meV left. The size correction (after Kumagai and Oba) uses a static permittivity of 8.4 to 10.1 by axis. Of the structures in PBEsol, 56 began from random distortions, at charges of +4, +3, +2, +1, 0, −1, −2 and −3. Where PBEsol left other forms near the best there, the lowest few were relaxed in r²SCAN too. Last, ten in PBEsol began from the best structure of a nearby charge. That stage, with its finds carried to nearby charges, lowered the first supercell's own state by 0.16 eV at −2.", "Only the nearest neighbours are listed, so longer bonds may be left out.", "Every value leaves out spin–orbit coupling, which in r²SCAN hardly changes the host's gap. It is strong in the 5d shell of Re, so any level or spin that involves that shell is less sure.", "The host was relaxed with its symmetry kept. On a coarser k-mesh that both codes took, VASP's gap with the supercell's PAW files differs from our DFT code's in HSE06 by −0.011 eV (−0.2%), and in DD-RSH-CAM by −0.051 eV (−0.8%). The conduction-band bottom is set by our DFT code's gap, so depths below it from VASP's cells would change by as much against VASP's own.", "DD-RSH-CAM's share of exact exchange comes from the electronic permittivity in r²SCAN, and wasn't made self-consistent. Fitted to the screening in the random-phase approximation on r²SCAN's bands, its inverse range is 1.42 Å⁻¹.", "The search can still miss a lower structure. In 91 settled defects of a random sample, twelve further random starting structures at each charge that they held lowered the least energy at some Fermi level by over 0.1 eV in 11, in r²SCAN's first supercell. The median of those falls was 0.4 eV (17% of the gap), and the largest 1.9 eV. Counting unstable charges too, 27 of 424 states fell by over 0.1 eV. This record's values include no such further random structures.", "At a charge of −2, the stage with random starts replaced the search's earlier state, for a gain of under 0.5 eV. That earlier state didn't go on to any larger supercell or hybrid, where it could be the lower. ", "To scale any error here, 0.1 eV is 1.9% of this crystal's gap in HSE06. The tests and other runs of ours that the methods' notes cite mostly used earlier builds of the programs."], "on r²SCAN": ["Aligned by the mean electrostatic potential, HSE06's valence-band top lies 0.62 eV below r²SCAN's, and its conduction-band bottom 0.05 eV above r²SCAN's, whose gap is 4.67 eV with the supercell's settings. Unless it is said below, a deep level stays put while those edges move, so its depth changes by that edge's shift.", "With r²SCAN, VASP also relaxed the states that are stable or nearly so in a larger supercell, of 128 atoms whose images lie 11.9 Å apart, and corrected them likewise. That changed their energies by −0.08 eV at +4, −0.06 eV at +3, −0.03 eV at +2, −0.03 eV at +1, −0.03 eV at 0, 0.00 eV at −1 and +0.13 eV at −2. The results include those changes, while the structures and the relaxation that follows a capture are the first cell's. Any other charge takes the change of the nearest one that was repeated. Counting from the valence-band top, the first cell alone gave (+4/+3) at 0.45 eV; (+3/+2) at 0.96 eV; (+2/+1) at 2.73 eV; (+1/0) at 3.51 eV; (0/−1) at 4.51 eV; (−1/−2) at 4.64 eV. A still larger cell might move (−1/−2) by up to as much again, either way.", "At a charge of +4, it has 4 N at 1.83 Å, where Sc had 4 N at 2.02 to 2.07 Å. At a charge of +3, with one unpaired electron and 80% of the atoms' spin on one Re, it has 4 N at 1.86 to 1.89 Å, where Sc had 4 N at 2.02 to 2.07 Å. At a charge of +2, with two unpaired electrons and 82% of the atoms' spin on one Re, it has 4 N at 1.92 to 1.99 Å, where Sc had 4 N at 2.02 to 2.07 Å. At a charge of +1, with one unpaired electron and 86% of the atoms' spin on one Re, it has 4 N at 1.91 to 2.12 Å, where Sc had 4 N at 2.02 to 2.07 Å. At a charge of 0, it has 4 N at 2.00 to 2.24 Å, where Sc had 4 N at 2.02 to 2.07 Å, and lies 0.4 Å off the site.", "These energies put the crystal 84 meV per atom above its competing phases of other formulas, so it is taken as level with them, which narrows the chemical potentials' range or fixes them.", "At a charge of +1 the defect can capture a hole from the valence-band top, which frees 2.72 eV. The atoms then move, by 2.3 amu^½ Å in mass-weighted distance, and give 0.68 eV to phonons, so the emission peaks at 2.04 eV. Of that relaxation, 0.19 eV is the correction for the cell's size, mostly for the ions' polarisation beyond it. The motion and its forces are only those within the cell. By the forces that set off that motion, the phonons' mean energy is 75 meV, and so the Huang–Rhys factor is 9.1. That makes the band 0.53 eV wide at half its height in the cold, and 0.56 eV at 300 K. The two states' parabolas cross 1.5 eV up, which is the classical barrier to capture without light. Any error in HSE06's gap passes into these energies. Stiff modes rule the phonons' mean energy, so the Huang–Rhys factor is a lower bound. This isn't the light of a transition within Re's own d or f shells, which wasn't calculated. The hole is taken from its band's edge, though by this method it first traps itself in this crystal, by 0.40 eV, which would lower the zero-phonon line by as much. In our tests of an earlier version of this method in GaN, emission peaks were 0.15 to 0.9 eV too low, or 4 to 26% of its gap.", "Where Re has a partly filled d or f shell, its levels are less sure, since r²SCAN misplaces such a shell. The spin isn't settled, since in the first supercell, with three unpaired electrons the charge of −1 lies only about 0.12 eV higher than with five.", "N₂ is taken as no richer than at 1000 K and 1 bar, and all else is at 0 K. With the Fermi level less than 1.33 eV above the valence-band top its energy is below zero, so it would form until it had pushed the Fermi level back. No growth is in equilibrium with so unstable a crystal. ", "The size correction reaches 3.9 eV in the first supercell, so the energy at a charge of +4, +3, −3 and −4 is less sure. The level (+4/+3) lies inside r²SCAN's own valence band, and would leave the gap if it moved with that edge to HSE06's. By this method, the last hole at a charge of +4 is bound hardly more deeply, if at all, than one that traps itself in the perfect crystal, which gains 0.40 eV with its self-interaction avoided. So it may belong or pass to the host, and that charge may not be stable. The charge −1 is stable by only 0.11 eV, which is within this method's error, so it may not be stable at all. Its structure at a charge of −1 and −2 isn't described here, and may differ by bonds that are broken or made. HSE06 often makes so wide a gap too narrow, by a few tenths of an eV or, in the widest, by over 2 eV, so levels may lie further from one edge or both than is given, and one just inside the true gap may be missed. The edges' error also passes into the formation energies of charged states, and of those with a shallow or localised carrier.", "The chemical potentials rest on energies at 0 K in r²SCAN, by our DFT code, of the elements, the host and any competing phases, each relaxed within its symmetry and searched for lower magnetic states in small cells. Those phases were picked from lists of known and predicted crystals by earlier calculations and learned potentials' estimates, so one may have been missed. Unmeasured cells that seem to be only the host with a little of the guest weren't counted."], "on HSE06": ["Our DFT code then relaxed the perfect cell and 15 of the defect's structures in HSE06, on the same lattice. The perfect cell's atoms moved by up to 0.01 Å, which gained 0.01 eV, and the defect's structures were given the same moves beforehand. The valence-band top and the gap of 5.35 eV are HSE06's by our DFT code for the crystal's own cell, whose atoms were relaxed likewise, but on a k-mesh and with its symmetry kept. That hardly changed the gap.", "At each structure's end our DFT code searched for a lower electronic state, with the net spin free. The atoms were held in that search, so it can miss a state that is lower only once they have moved. For the states that count it found none more than 0.03 eV lower.", "With r²SCAN, VASP also relaxed the states that are stable or nearly so in a larger supercell, of 128 atoms whose images lie 11.9 Å apart, and corrected them likewise. That changed their energies by −0.08 eV at +4, −0.06 eV at +3, −0.03 eV at +2, −0.03 eV at +1, −0.03 eV at 0, 0.00 eV at −1 and +0.13 eV at −2. HSE06 wasn't run in that cell, and its energies at those charges are given the same changes. A still larger cell might move a level by up to as much again, either way. Any other charge takes the change of the nearest one that was repeated.", "As the Fermi level rises through the gap, the defect's charge goes from +4 to +3, then +2, then +1, then 0, then −1, then −2. (+4/+3) lies 0.36 eV above the valence-band top and 4.99 eV below the conduction-band bottom. (+3/+2) lies 0.94 eV above the valence-band top and 4.41 eV below the conduction-band bottom. (+2/+1) lies 2.60 eV above the valence-band top and 2.75 eV below the conduction-band bottom. (+1/0) lies 3.45 eV above the valence-band top and 1.90 eV below the conduction-band bottom. (0/−1) lies 4.47 eV above the valence-band top and 0.88 eV below the conduction-band bottom. (−1/−2) lies 4.80 eV above the valence-band top and 0.55 eV below the conduction-band bottom.", "Counting from the valence-band top, the study from r²SCAN's energies, in the same gap, has (+4/+3) at 0.48 eV; (+3/+2) at 0.99 eV; (+2/+1) at 2.72 eV; (+1/0) at 3.51 eV; (0/−1) at 4.54 eV; (−1/−2) at 4.77 eV.", "At a charge of +4, it has 4 N at 1.81 Å, where Sc had 4 N at 2.02 to 2.06 Å. At a charge of +3, with one unpaired electron and 64% of the atoms' spin on one Re, it has 4 N at 1.84 to 1.87 Å, where Sc had 4 N at 2.02 to 2.06 Å. At a charge of +2, with two unpaired electrons and 68% of the atoms' spin on one Re, it has 4 N at 1.90 to 1.96 Å, where Sc had 4 N at 2.02 to 2.06 Å. At a charge of +1, with one unpaired electron and 72% of the atoms' spin on one Re, it has 4 N at 1.89 to 2.10 Å, where Sc had 4 N at 2.02 to 2.06 Å. At a charge of 0, it has 4 N at 1.97 to 2.22 Å, where Sc had 4 N at 2.02 to 2.06 Å, and lies 0.4 Å off the site.", "The defect's own relaxation in HSE06 gained 0.03 eV at +4, 0.01 eV at +3, 0.02 eV at +2, 0.01 eV at +1, 0.01 eV at 0, 0.02 eV at −1, 0.02 eV at −2, 0.02 eV at −3 and 0.01 eV at −4.", "At a charge of +2 the defect can capture an electron from the conduction-band bottom, which frees 2.75 eV. The atoms then move, by 2.5 amu^½ Å in mass-weighted distance, and give 0.72 eV to phonons, so the emission peaks at 2.03 eV. Of that relaxation, 0.25 eV is the correction for the cell's size, mostly for the ions' polarisation beyond it. The motion and its forces are only those within the cell. By the forces that set off that motion, the phonons' mean energy is 86 meV, and so the Huang–Rhys factor is 8.4. That makes the band 0.59 eV wide at half its height in the cold, and 0.61 eV at 300 K. The two states' parabolas cross 1.4 eV up, which is the classical barrier to capture without light. Any error in HSE06's gap passes into these energies. Stiff modes rule the phonons' mean energy, so the Huang–Rhys factor is a lower bound. This isn't the light of a transition within Re's own d or f shells, which wasn't calculated. This hybrid's light, as it's calculated here, wasn't checked against measurement.", "Where Re has a partly filled d or f shell, its levels are less sure, since its starting structures and spins come from semilocal functionals, and a hybrid too can misplace such a shell.", "In the study in r²SCAN, the last hole at a charge of +4 is bound hardly more deeply, if at all, than one that traps itself in the perfect crystal, which gains 0.40 eV with its self-interaction avoided. So it may belong or pass to the host, and that charge may not be stable. HSE06 often makes so wide a gap too narrow, by a few tenths of an eV or, in the widest, by over 2 eV, so levels may lie further from one edge or both than is given, and one just inside the true gap may be missed."], "on DD-RSH-CAM": ["Our DFT code then relaxed the perfect cell and 15 of the defect's structures in DD-RSH-CAM, on the same lattice. The perfect cell's atoms moved by up to 0.01 Å, which gained 0.01 eV, and the defect's structures were given the same moves beforehand. The valence-band top and the gap of 6.00 eV are DD-RSH-CAM's by our DFT code for the crystal's own cell, whose atoms were relaxed likewise, but on a k-mesh and with its symmetry kept. That hardly changed the gap. DD-RSH-CAM's share of exact exchange falls from 100% at short range to 22% at long range, which is the inverse of the crystal's electronic permittivity, and is half way between at 0.3 Å.", "At each structure's end our DFT code searched for a lower electronic state, with the net spin free. The atoms were held in that search, so it can miss a state that is lower only once they have moved. For the states that count it found none more than 0.03 eV lower.", "With r²SCAN, VASP also relaxed the states that are stable or nearly so in a larger supercell, of 128 atoms whose images lie 11.9 Å apart, and corrected them likewise. That changed their energies by −0.08 eV at +4, −0.06 eV at +3, −0.03 eV at +2, −0.03 eV at +1, −0.03 eV at 0, 0.00 eV at −1 and +0.13 eV at −2. DD-RSH-CAM wasn't run in that cell, and its energies at those charges are given the same changes. A still larger cell might move a level by up to as much again, either way. Any other charge takes the change of the nearest one that was repeated.", "As the Fermi level rises through the gap, the defect's charge goes from +4 to +3, then +2, then +1, then 0, then −1, then −2. (+4/+3) lies 0.74 eV above the valence-band top and 5.26 eV below the conduction-band bottom. (+3/+2) lies 1.22 eV above the valence-band top and 4.78 eV below the conduction-band bottom. (+2/+1) lies 3.13 eV above the valence-band top and 2.88 eV below the conduction-band bottom. (+1/0) lies 3.99 eV above the valence-band top and 2.02 eV below the conduction-band bottom. (0/−1) lies 4.75 eV above the valence-band top and 1.25 eV below the conduction-band bottom. (−1/−2) lies 5.72 eV above the valence-band top and 0.28 eV below the conduction-band bottom.", "Counting from the valence-band top, the study from r²SCAN's energies, in HSE06's gap of 5.3 eV, has (+4/+3) at 0.48 eV; (+3/+2) at 0.99 eV; (+2/+1) at 2.72 eV; (+1/0) at 3.51 eV; (0/−1) at 4.54 eV; (−1/−2) at 4.77 eV. That puts (+4/+3) 4.87 eV, (+3/+2) 4.35 eV, (+2/+1) 2.63 eV, (+1/0) 1.83 eV, (0/−1) 0.81 eV and (−1/−2) 0.58 eV below HSE06's conduction-band bottom.", "At a charge of +4, it has 4 N at 1.80 Å, where Sc had 4 N at 2.02 to 2.06 Å. At a charge of +3, with one unpaired electron and 68% of the atoms' spin on one Re, it has 4 N at 1.84 to 1.87 Å, where Sc had 4 N at 2.02 to 2.06 Å. At a charge of +2, with two unpaired electrons and 70% of the atoms' spin on one Re, it has 4 N at 1.90 to 1.95 Å, where Sc had 4 N at 2.02 to 2.06 Å. At a charge of +1, with one unpaired electron and 75% of the atoms' spin on one Re, it has 4 N at 1.90 to 2.10 Å, where Sc had 4 N at 2.02 to 2.06 Å. At a charge of 0, it has 4 N at 1.98 to 2.23 Å, where Sc had 4 N at 2.02 to 2.06 Å, and lies 0.3 Å off the site.", "The defect's own relaxation in DD-RSH-CAM gained 0.07 eV at +4, 0.02 eV at +3, 0.03 eV at +2, 0.01 eV at +1, 0.02 eV at 0, 0.03 eV at −1, 0.04 eV at −2, 0.03 eV at −3 and 0.03 eV at −4.", "At a charge of +1 the defect can capture a hole from the valence-band top, which frees 3.13 eV. The atoms then move, by 2.4 amu^½ Å in mass-weighted distance, and give 0.74 eV to phonons, so the emission peaks at 2.39 eV. Of that relaxation, 0.22 eV is the correction for the cell's size, mostly for the ions' polarisation beyond it. The motion and its forces are only those within the cell. By the forces that set off that motion, the phonons' mean energy is 80 meV, and so the Huang–Rhys factor is 9.3. That makes the band 0.57 eV wide at half its height in the cold, and 0.60 eV at 300 K. The two states' parabolas cross 1.9 eV up, which is the classical barrier to capture without light. Any error in DD-RSH-CAM's gap passes into these energies. Stiff modes rule the phonons' mean energy, so the Huang–Rhys factor is a lower bound. This isn't the light of a transition within Re's own d or f shells, which wasn't calculated. This hybrid's light, as it's calculated here, wasn't checked against measurement.", "Where Re has a partly filled d or f shell, its levels are less sure, since its starting structures and spins come from semilocal functionals, and a hybrid too can misplace such a shell. That near the conduction-band bottom, and at so high a charge, (−1/−2) may not lie in the gap at all, given the error of the correction for the cell's size.", "In the study in r²SCAN, the last hole at a charge of +4 is bound hardly more deeply, if at all, than one that traps itself in the perfect crystal, which gains 0.40 eV with its self-interaction avoided. So it may belong or pass to the host, and that charge may not be stable."]}, "run_times": ["HSE06 single point, with a search for lower states, in our DFT code (64 atoms): 113 s on 8 vCPUs (AMD EPYC).", "HSE06 relaxation, with a search for lower states, in our DFT code (64 atoms): 65 s on 8 vCPUs (AMD EPYC).", "HSE06 band edges of the host in our DFT code (16 atoms): 15 s on 16 vCPUs (AMD EPYC).", "HSE06 relaxation of the host's own cell in our DFT code (16 atoms): 73 s on 8 vCPUs (Intel Xeon).", "HSE06 band edges of the host in our DFT code (16 atoms): 43 s on 8 vCPUs (AMD EPYC).", "HSE06 relaxation, with a search for lower states, in our DFT code, 14 runs (64 atoms): 17 to 37 s each on one H200.", "HSE06 relaxation, with a search for lower states, in our DFT code (64 atoms): 19 s on one H100.", "DD-RSH-CAM single point, with a search for lower states, in our DFT code (64 atoms): 198 s on 8 vCPUs (AMD EPYC).", "DD-RSH-CAM relaxation, with a search for lower states, in our DFT code (64 atoms): 95 s on 8 vCPUs (AMD EPYC).", "DD-RSH-CAM band edges of the host in our DFT code (16 atoms): 23 s on 16 vCPUs (AMD EPYC).", "DD-RSH-CAM relaxation of the host's own cell in our DFT code (16 atoms): 127 s on 8 vCPUs (Intel Xeon).", "DD-RSH-CAM band edges of the host in our DFT code (16 atoms): 192 s on 8 vCPUs (Intel Xeon).", "DD-RSH-CAM relaxation, with a search for lower states, in our DFT code, 14 runs (64 atoms): 28 to 61 s each on one H200.", "DD-RSH-CAM relaxation, with a search for lower states, in our DFT code (64 atoms): 30 s on one H100.", "HSE06 single point, with a search for lower states, in our DFT code (64 atoms): 32 s on one H200.", "DD-RSH-CAM single point, with a search for lower states, in our DFT code (64 atoms): 33 s on one H200.", "HSE06 single point of a reference in our DFT code, 2 runs (2 atoms): 32 to 39 s each on 8 vCPUs (AMD EPYC).", "r²SCAN single point, with a search for lower states, in our DFT code, 8 runs (64 atoms): 20 to 78 s each on 8 vCPUs (AMD EPYC, Intel Xeon).", "r²SCAN single point of a reference in our DFT code, 2 runs (2 atoms): 7 to 8 s each on 8 vCPUs (AMD EPYC).", "G₀W₀ of the host in our DFT code (16 atoms): 19 s on 16 vCPUs (AMD EPYC).", "G₀W₀ of a doped supercell in our DFT code, 2 runs (64 atoms): 19 to 20 s each on 16 vCPUs (AMD EPYC)."]}